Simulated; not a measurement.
{"formula": "TaPd3", "space_group": "I4/mmm", "property": "relaxed structure and ground state", "method": {"name": "PBE+D3", "program": "dft", "in_general": "The crystal is relaxed with density functional theory in a plane-wave PAW code, using PBE+D3, with spin. That is PBE, a GGA functional, with the D3(BJ) correction for dispersion forces. DFT starts from a learned potential's guess (PET-MAD or PET-OMat) where that lies near the starting structure, and from the starting structure too where the guess goes far. A few collinear magnetic orders are tried wherever a moment survives, and the relaxation keeps the starting symmetry unless such an order lowers it. All this is at 0 K, for perfectly ordered crystals, without zero-point energy, spin–orbit coupling or a Hubbard U."}, "structure": {"cell": {"a": 3.883, "c": 7.976}, "sites": [["Ta", "2a", 0, 0, 0], ["Pd", "2b", 0, 0, 0.5], ["Pd", "4d", 0, 0.5, 0.25]], "relaxed_in": "PBE+D3", "starting_structure": "a measured one from the Crystallography Open Database", "before_relaxation": {"space_group": "I4/mmm", "cell": {"a": 3.88, "c": 7.978}, "sites": [["Ta", "2a", 0, 0, 0], ["Pd", "2b", 0, 0, 0.5], ["Pd", "4d", 0, 0.5, 0.25]]}}, "values": {"volume_Å3_per_atom": 15.03, "density_g_per_cm3": 13.82, "formation_energy_eV_per_atom": -0.507, "band_gap_eV": 0.0, "magnetic_order": "none"}, "measured": ["Measured at an unlisted temperature: a = 3.880 Å and c = 7.978 Å (Transactions of the Metallurgical Society of AIME 227, 1028, 1963; COD 1523443). The relaxed volume is 0.1% larger."], "notes_on_the_results": {"notes": ["Relaxed TaPd₃: space group I4/mmm, 4 atoms in the primitive cell, 15.03 Å³ per atom, 13.82 g/cm³", "Neighbours: Ta has 12 Pd (4 at 2.75 and 8 at 2.78 Å) [cuboctahedron]. Pd1 has 4 Ta at 2.75 Å and 8 Pd at 2.78 Å [cuboctahedron]. Pd2 has 8 Pd (4 at 2.75 and 4 at 2.78 Å) and 4 Ta at 2.78 Å [cuboctahedron]. The shortest Ta–Ta distance is 3.88 Å.", "Formation energy: −0.507 eV per atom, from bcc Ta (space group Im-3m) and fcc Pd (space group Fm-3m).", "Magnetism: no moments. No lower state came from starting with parallel or opposed spins.", "Band gap (PBE+D3): none, so it is a metal. The density of states at the Fermi level, averaged over about 0.1 eV, is 0.35 per eV per atom."]}, "run_times": {"this_calculation": ["PBE+D3 single point, 8 runs: from 3 s (4 atoms, 600 k-points, light settings) to 8 s (8 atoms, 300 k-points, spin-polarised, light settings) on 4 vCPUs (AMD EPYC), summing to 40 s.", "PBE+D3 relaxation, 2 runs (4 atoms): 5 s (600 k-points, 6 steps) and 12 s (3,456 k-points, 4 steps) on 4 vCPUs (AMD EPYC).", "PBE+D3 single point with band energies (4 atoms, 800 k-points, bands at 301 k-points): 6 s on 4 vCPUs (AMD EPYC).", "s-dftd3, D3 dispersion energies at several volumes (4 atoms): 1 s on 4 vCPUs (AMD EPYC).", "Together these used 4.3 vCPU-minutes."]}}